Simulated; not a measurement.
{"material": "Ir on c-BN(110)", "family": "contacts to nitride semiconductors", "design": {"semiconductor": "c-BN", "face": "(110)", "contact": "Ir"}, "name": "Ir on c-BN(110)", "semiconductor": "c-BN", "semiconductor_face": "(110)", "contact": "Ir", "contact_structure": "fcc", "contact_space_group": "Fm-3m", "spin": "none, so any magnetic order is left out", "terminating_element": null, "segregated_element": null, "method": "Periodic cells of alternating semiconductor and contact, each with two interfaces and its own orientation of the contact, which takes the strain. The learned potential PET-MAD chose each cell's endings and arrangement. Our DFT code then relaxed all but the semiconductor's middle in r²SCAN (PAW, 480 eV). A barrier joins r²SCAN's Fermi level to the bulk's HSE06 band edges through the electrostatic potential in that middle, with spin–orbit coupling in the valence edge. It and the interface energy are means of the cell's two interfaces. The interface energy is against the bulk semiconductor and the strained contact, whose strain energy is the learned potential's, at the chemical potentials given, which are in the middle of any range that is left free, and against the pure element for any added atoms. That with no reservoir has each cell at the potentials that favour it least, of those that the two crystals allow. A relaxation has settled once its forces are under 0.12 eV/Å and the next step promises under 0.03 eV, or once they are under 0.35 eV/Å and two steps have gained under 0.03 eV.", "check_against_measurements": {"summary": "This method failed its comparison with measurements on such contacts. Against published electron barriers of 13 contacts on GaN and AlN, it was 1.16 eV off (root mean square), though studies of n-type and p-type layers differ by more than that among themselves. Within one study, the difference between two contacts was 1.00 eV off, which is worse than the 0.42 eV of predicting none. AlGaN₂, BN, most compounds and interface energies are unchecked. That comparison came before the search was made to favour stoichiometric faces, and a rerun of most of its cases was still worse than predicting none. The calculated gaps of GaN and AlN are 3.15 and 5.61 eV, against a measured 3.43 (Liu et al., MRS Proceedings) and 6.02 (Physical Review B 82, 075208, 2010). So these values are this method's, and aren't known to be a real contact's.", "properties": {}}, "notes": ["with one cell, the barrier is that of the arrangement found, and another search could give a different one", "every interface is clean and at 0 K; the search lets the outer 3 to 4 Å of each crystal mix, which for a reactive metal can take up most or all of the contact, as that may be only 11 Å thick", "the search is short and can miss the lowest arrangement, and the barriers have no image lowering or band bending", "the k-mesh is shifted to leave out the zone's centre, so states at a band's very edge aren't sampled; a negative barrier means that the Fermi level lies in the band, and its size is rough", "VASP supplied the band edges' small steps from the k-mesh to the true extrema, and the spin–orbit shift", "in choosing the cells, any more or less N than a stoichiometric face has was priced at whichever end of the semiconductor's range of chemical potentials favours it least"], "electron_barrier_eV": 3.36, "hole_barrier_eV": 2.42, "hse06_band_gap_eV": 5.78, "interface_energy_J_per_m2": 4.38, "interface_energy_with_no_reservoir_J_per_m2": 4.38, "values_are": "means over the cells", "cells_without_a_result": 0, "barrier_standard_error_eV": 0.27, "barrier_standard_error_is": "from the 0.27 eV by which such a contact's cells usually scatter", "chemical_potentials_against_the_elements_eV": {"B": -1.32, "N": -1.32, "Ir": 0.0}, "cells": [{"contact_face": "(100)", "contact_strains_percent": [5.1, -0.9], "area_angstrom2": 46.2, "formula": "B80Ir42N80", "electron_barrier_eV": 3.36, "hole_barrier_eV": 2.42, "interface_energy_J_per_m2": 4.38, "k_mesh": [4, 4, 1], "largest_force_eV_per_angstrom": 0.253, "relaxation_settled": true, "thickest_mixed_layer_angstrom": 0.0, "contact_atoms": 42, "contact_atoms_over_3.6_angstrom_from_the_semiconductors": 30, "structure_from_the_learned_potential": {"lattice_angstrom": [[-5.11, 3.613, 0.0], [-2.555, -7.227, 0.0], [1.268, -1.802, 34.266]], "species": ["Ir", "Ir", "Ir", "Ir", "Ir", "Ir", "Ir", "Ir", "Ir", "Ir", "Ir", "Ir", "B", "B", "N", "N", "B", "N", "N", "N", "B", "B", "N", "B", "B", "N", "N", "B", "B", "N", "B", "N", "B", "N", "B", "N", "N", "N", "N", "B", "B", "B", "N", "B", "N", "B", "B", "B", "N", "B", "N", "N", "N", "B", "B", "B", "B", "N", "N", "N", "B", "N", "N", "N", "N", "N", "N", "B", "B", "B", "B", "B", "N", "N", "N", "N", "N", "B", "B", "B", "B", "B", "N", "N", "N", "N", "N", "B", "B", "B", "B", "B", "N", "N", "N", "N", "N", "B", "B", "B", "B", "B", "N", "N", "N", "N", "N", "B", "B", "B", "B", "B", "N", "N", "N", "N", "N", "B", "B", "B", "B", "B", "N", "N", "N", "N", "N", "B", "B", "B", "B", "B", "N", "N", "N", "N", "B", "B", "B", "B", "N", "B", "B", "B", "N", "N", "B", "B", "N", "B", "N", "N", "B", "N", "N", "B", "B", "N", "N", "B", "B", "N", "B", "B", "N", "N", "N", "B", "N", "N", "B", "B", "Ir", "Ir", "Ir", "Ir", "Ir", "Ir", "Ir", "Ir", "Ir", "Ir", "Ir", "Ir", "Ir", "Ir", "Ir", "Ir", "Ir", "Ir", "Ir", "Ir", "Ir", "Ir", "Ir", "Ir", "Ir", "Ir", "Ir", "Ir", "Ir", "Ir"], "cartesian_positions_angstrom": [[-5.738, -1.306, -13.391], [-4.493, -3.757, -13.386], [-1.797, -2.505, -13.341], [-3.159, -6.133, -13.319], [-3.047, -0.019, -13.251], [-4.515, 2.282, -13.229], [-3.803, -1.957, -11.691], [-2.537, -4.257, -11.584], [-6.297, -2.96, -11.499], [-5.019, -5.466, -11.382], [-5.075, 0.41, -11.339], [-1.292, -0.694, -11.3], [-6.369, -1.785, -9.565], [-3.83, -1.709, -9.555], [-5.116, -0.882, -9.542], [-2.565, -4.592, -9.54], [-3.845, 1.848, -9.504], [-5.122, 2.676, -9.502], [-2.5, -0.957, -9.493], [-5.13, -4.581, -9.474], [-3.864, -5.347, -9.442], [-1.25, -1.746, -9.358], [-3.838, -2.722, -8.337], [-2.564, -3.625, -8.32], [-5.118, -3.592, -8.312], [-6.382, -2.722, -8.301], [-3.845, 0.874, -8.296], [-2.552, -7.213, -8.291], [-2.55, 0.007, -8.291], [-1.276, -2.773, -8.275], [-5.105, -0.026, -8.279], [-3.833, -6.343, -8.29], [-3.828, -1.818, -7.013], [-2.559, -4.527, -7.027], [-6.386, -1.812, -7.007], [-5.116, 2.707, -7.01], [-5.115, -4.52, -7.024], [-5.107, -0.928, -7.011], [-2.555, -0.913, -7.014], [-3.838, 1.806, -7.006], [-3.837, -5.421, -6.993], [-1.28, -1.815, -6.988], [-3.826, -2.727, -5.744], [-2.548, -3.626, -5.742], [-6.388, -2.718, -5.741], [-2.551, -7.229, -5.732], [-5.11, -3.619, -5.746], [-5.103, -0.014, -5.739], [-3.83, -6.329, -5.731], [-2.552, -0.004, -5.734], [-1.272, -2.724, -5.736], [-3.83, 0.897, -5.74], [-2.552, -4.531, -4.469], [-3.828, -1.814, -4.466], [-3.832, -5.427, -4.456], [-3.834, 1.796, -4.458], [-6.381, -1.814, -4.466], [-5.112, -4.528, -4.472], [-2.551, -0.914, -4.467], [-5.11, 2.698, -4.467], [-1.275, -1.817, -4.46], [-5.106, -0.913, -4.466], [-3.832, -2.71, -3.194], [-3.832, 0.903, -3.194], [-1.278, -2.71, -3.194], [-3.832, -6.323, -3.194], [-6.387, -2.71, -3.194], [-2.555, 0.0, -3.194], [-5.11, -3.613, -3.194], [0.0, 0.0, -3.194], [-2.555, -3.613, -3.194], [-5.11, 0.0, -3.194], [-2.555, -0.903, -1.916], [-5.11, -4.517, -1.916], [-5.11, 2.71, -1.916], [-2.555, -4.517, -1.916], [-5.11, -0.903, -1.916], [-3.832, -5.42, -1.916], [-3.832, -1.807, -1.916], [-6.387, -1.807, -1.916], [-1.278, -1.807, -1.916], [-3.832, 1.807, -1.916], [-3.832, -6.323, -0.639], [-3.832, -2.71, -0.639], [-6.387, -2.71, -0.639], [-1.278, -2.71, -0.639], [-3.832, 0.903, -0.639], [-2.555, -3.613, -0.639], [-2.555, 0.0, -0.639], [-5.11, 0.0, -0.639], [-2.555, -7.227, -0.639], [-5.11, -3.613, -0.639], [-2.555, -4.517, 0.639], [-2.555, -0.903, 0.639], [-5.11, -0.903, 0.639], [-5.11, 2.71, 0.639], [-5.11, -4.517, 0.639], [-1.278, -1.807, 0.639], [-3.832, -5.42, 0.639], [-3.832, 1.807, 0.639], [-6.387, -1.807, 0.639], [-3.832, -1.807, 0.639], [-1.278, -2.71, 1.916], [-3.832, -6.323, 1.916], [-3.832, 0.903, 1.916], [-6.387, -2.71, 1.916], [-3.832, -2.71, 1.916], [-2.555, -7.227, 1.916], [-2.555, -3.613, 1.916], [-5.11, -3.613, 1.916], [-5.11, 0.0, 1.916], [-2.555, 0.0, 1.916], [-5.11, 2.71, 3.194], [-2.555, -4.517, 3.194], [-5.11, -4.517, 3.194], [-5.11, -0.903, 3.194], [-2.555, -0.903, 3.194], [-6.387, -1.807, 3.194], [-1.278, -1.807, 3.194], [-3.832, -1.807, 3.194], [-3.832, 1.807, 3.194], [-3.832, -5.42, 3.194], [-3.832, -2.719, 4.466], [-3.837, 0.896, 4.467], [-3.835, -6.333, 4.467], [-6.391, -2.716, 4.471], [-1.28, -2.721, 4.466], [-2.556, -7.23, 4.461], [-2.559, -0.001, 4.459], [-2.556, -3.618, 4.462], [-5.11, -0.005, 4.461], [-5.111, -3.616, 4.468], [-2.561, -0.906, 5.735], [-5.112, 2.706, 5.734], [-5.112, -0.916, 5.73], [-2.557, -4.525, 5.741], [-3.833, -1.817, 5.736], [-1.28, -1.807, 5.733], [-3.836, -5.424, 5.739], [-3.833, 1.806, 5.733], [-5.114, -4.522, 5.744], [-6.39, -1.812, 5.744], [-5.112, -0.009, 6.981], [-2.556, -7.225, 6.992], [-3.827, -2.73, 7.007], [-1.275, -2.718, 7.009], [-2.549, -3.619, 7.012], [-2.561, -0.002, 7.007], [-3.838, 0.902, 7.01], [-5.109, -3.61, 7.009], [-3.835, -6.33, 7.013], [-6.394, -2.719, 7.019], [-3.824, -1.83, 8.275], [-5.108, 2.687, 8.277], [-5.104, -0.963, 8.272], [-3.829, 1.825, 8.291], [-1.268, -1.801, 8.292], [-2.563, -0.938, 8.292], [-5.104, -4.526, 8.298], [-6.395, -1.817, 8.312], [-3.839, -5.397, 8.306], [-2.557, -4.528, 8.328], [-5.086, 0.061, 9.357], [-2.591, -7.155, 9.429], [-1.306, 0.837, 9.466], [-1.223, -2.76, 9.498], [-3.849, 0.87, 9.499], [-2.574, 0.036, 9.498], [-6.401, -2.783, 9.533], [-3.84, -2.681, 9.54], [-2.555, -3.511, 9.547], [-5.092, -3.586, 9.563], [-5.122, 1.112, 11.301], [-3.799, -1.395, 11.339], [-1.189, -0.043, 11.374], [-5.024, -4.763, 11.495], [-6.373, -2.447, 11.579], [-2.531, -3.763, 11.686], [-3.243, 0.479, 13.225], [-1.775, -1.824, 13.246], [-4.442, 2.904, 13.317], [-5.637, -0.697, 13.341], [-3.223, -5.559, 13.383], [-4.468, -3.109, 13.389], [-5.097, -4.913, 15.236], [-1.266, -0.097, 15.241], [-5.073, 1.124, 15.219], [-3.758, -1.297, 15.218], [-2.494, -3.703, 15.204], [-6.36, -2.488, 15.233], [-3.16, 0.533, 17.132], [-1.878, -1.925, 17.131], [-5.705, -0.694, 17.132], [-4.416, -3.085, 17.131], [-3.172, -5.5, 17.131], [-4.459, 2.939, 17.132], [-3.761, -1.297, 19.046], [-2.497, -3.704, 19.057], [-6.361, -2.487, 19.03], [-5.099, -4.912, 19.027], [-1.267, -0.096, 19.021], [-5.074, 1.124, 19.045]]}, "structure_relaxed_in_r2scan": {"lattice_angstrom": [[-5.11, 3.613, 0.0], [-2.555, -7.227, 0.0], [1.272, -1.805, 34.186]], "species": ["Ir", "Ir", "Ir", "Ir", "Ir", "Ir", "Ir", "Ir", "Ir", "Ir", "Ir", "Ir", "B", "B", "N", "N", "B", "N", "N", "N", "B", "B", "N", "B", "B", "N", "N", "B", "B", "N", "B", "N", "B", "N", "B", "N", "N", "N", "N", "B", "B", "B", "N", "B", "N", "B", "B", "B", "N", "B", "N", "N", "N", "B", "B", "B", "B", "N", "N", "N", "B", "N", "N", "N", "N", "N", "N", "B", "B", "B", "B", "B", "N", "N", "N", "N", "N", "B", "B", "B", "B", "B", "N", "N", "N", "N", "N", "B", "B", "B", "B", "B", "N", "N", "N", "N", "N", "B", "B", "B", "B", "B", "N", "N", "N", "N", "N", "B", "B", "B", "B", "B", "N", "N", "N", "N", "N", "B", "B", "B", "B", "B", "N", "N", "N", "N", "N", "B", "B", "B", "B", "B", "N", "N", "N", "N", "B", "B", "B", "B", "N", "B", "B", "B", "N", "N", "B", "B", "N", "B", "N", "N", "B", "N", "N", "B", "B", "N", "N", "B", "B", "N", "B", "B", "N", "N", "N", "B", "N", "N", "B", "B", "Ir", "Ir", "Ir", "Ir", "Ir", "Ir", "Ir", "Ir", "Ir", "Ir", "Ir", "Ir", "Ir", "Ir", "Ir", "Ir", "Ir", "Ir", "Ir", "Ir", "Ir", "Ir", "Ir", "Ir", "Ir", "Ir", "Ir", "Ir", "Ir", "Ir"], "cartesian_positions_angstrom": [[-5.747, -1.307, -13.344], [-4.426, -3.716, -13.36], [-1.786, -2.486, -13.309], [-3.139, -6.115, -13.315], [-3.029, -0.009, -13.265], [-4.472, 2.291, -13.232], [-3.791, -1.921, -11.682], [-2.503, -4.249, -11.553], [-6.272, -2.976, -11.492], [-4.983, -5.47, -11.41], [-5.101, 0.434, -11.319], [-1.229, -0.656, -11.325], [-6.373, -1.763, -9.582], [-3.827, -1.707, -9.559], [-5.107, -0.857, -9.539], [-2.571, -4.572, -9.52], [-3.86, 1.834, -9.511], [-5.124, 2.688, -9.498], [-2.489, -0.967, -9.52], [-5.148, -4.582, -9.497], [-3.866, -5.346, -9.462], [-1.24, -1.771, -9.401], [-3.838, -2.708, -8.341], [-2.564, -3.603, -8.322], [-5.123, -3.573, -8.33], [-6.384, -2.702, -8.31], [-3.834, 0.883, -8.297], [-2.55, -7.196, -8.306], [-2.542, 0.012, -8.314], [-1.271, -2.75, -8.276], [-5.103, -0.003, -8.284], [-3.833, -6.333, -8.295], [-3.83, -1.805, -7.031], [-2.562, -4.516, -7.024], [-6.385, -1.797, -7.029], [-5.109, 2.716, -7.016], [-5.115, -4.506, -7.027], [-5.104, -0.908, -7.01], [-2.551, -0.905, -7.023], [-3.831, 1.812, -7.02], [-3.84, -5.406, -7.013], [-1.276, -1.804, -7.004], [-3.831, -2.712, -5.756], [-2.555, -3.613, -5.748], [-6.39, -2.705, -5.751], [-2.555, -7.22, -5.745], [-5.113, -3.609, -5.749], [-5.106, -0.003, -5.739], [-3.836, -6.318, -5.744], [-2.556, 0.002, -5.746], [-1.274, -2.711, -5.742], [-3.831, 0.906, -5.744], [-2.552, -4.517, -4.47], [-3.83, -1.809, -4.473], [-3.833, -5.415, -4.467], [-3.835, 1.81, -4.468], [-6.386, -1.807, -4.471], [-5.113, -4.515, -4.471], [-2.554, -0.903, -4.47], [-5.113, 2.714, -4.47], [-1.277, -1.807, -4.467], [-5.106, -0.906, -4.466], [-3.832, -2.71, -3.194], [-3.832, 0.903, -3.194], [-1.278, -2.71, -3.194], [-3.832, -6.323, -3.194], [-6.387, -2.71, -3.194], [-2.555, 0.0, -3.194], [-5.11, -3.613, -3.194], [0.0, 0.0, -3.194], [-2.555, -3.613, -3.194], [-5.11, 0.0, -3.194], [-2.555, -0.903, -1.916], [-5.11, -4.517, -1.916], [-5.11, 2.71, -1.916], [-2.555, -4.517, -1.916], [-5.11, -0.903, -1.916], [-3.832, -5.42, -1.916], [-3.832, -1.807, -1.916], [-6.387, -1.807, -1.916], [-1.278, -1.807, -1.916], [-3.832, 1.807, -1.916], [-3.832, -6.323, -0.639], [-3.832, -2.71, -0.639], [-6.387, -2.71, -0.639], [-1.278, -2.71, -0.639], [-3.832, 0.903, -0.639], [-2.555, -3.613, -0.639], [-2.555, 0.0, -0.639], [-5.11, 0.0, -0.639], [-2.555, -7.227, -0.639], [-5.11, -3.613, -0.639], [-2.555, -4.517, 0.639], [-2.555, -0.903, 0.639], [-5.11, -0.903, 0.639], [-5.11, 2.71, 0.639], [-5.11, -4.517, 0.639], [-1.278, -1.807, 0.639], [-3.832, -5.42, 0.639], [-3.832, 1.807, 0.639], [-6.387, -1.807, 0.639], [-3.832, -1.807, 0.639], [-1.278, -2.71, 1.916], [-3.832, -6.323, 1.916], [-3.832, 0.903, 1.916], [-6.387, -2.71, 1.916], [-3.832, -2.71, 1.916], [-2.555, -7.227, 1.916], [-2.555, -3.613, 1.916], [-5.11, -3.613, 1.916], [-5.11, 0.0, 1.916], [-2.555, 0.0, 1.916], [-5.11, 2.71, 3.194], [-2.555, -4.517, 3.194], [-5.11, -4.517, 3.194], [-5.11, -0.903, 3.194], [-2.555, -0.903, 3.194], [-6.387, -1.807, 3.194], [-1.278, -1.807, 3.194], [-3.832, -1.807, 3.194], [-3.832, 1.807, 3.194], [-3.832, -5.42, 3.194], [-3.83, -2.709, 4.469], [-3.835, 0.905, 4.469], [-3.833, -6.322, 4.47], [-6.386, -2.71, 4.471], [-1.279, -2.708, 4.471], [-2.555, -7.224, 4.468], [-2.556, 0.003, 4.468], [-2.554, -3.614, 4.472], [-5.111, 0.001, 4.466], [-5.108, -3.612, 4.469], [-2.554, -0.898, 5.746], [-5.112, 2.716, 5.748], [-5.109, -0.901, 5.742], [-2.555, -4.515, 5.755], [-3.83, -1.805, 5.742], [-1.278, -1.8, 5.745], [-3.835, -5.414, 5.748], [-3.83, 1.815, 5.741], [-5.11, -4.508, 5.75], [-6.389, -1.804, 5.747], [-5.109, 0.004, 7.005], [-2.562, -7.211, 7.016], [-3.826, -2.713, 7.011], [-1.273, -2.708, 7.022], [-2.551, -3.609, 7.032], [-2.556, 0.01, 7.021], [-3.834, 0.914, 7.014], [-5.107, -3.602, 7.029], [-3.837, -6.311, 7.025], [-6.393, -2.706, 7.024], [-3.828, -1.807, 8.284], [-5.11, 2.699, 8.296], [-5.107, -0.943, 8.277], [-3.827, 1.838, 8.307], [-1.264, -1.795, 8.315], [-2.557, -0.924, 8.295], [-5.104, -4.507, 8.31], [-6.4, -1.795, 8.323], [-3.845, -5.38, 8.33], [-2.563, -4.511, 8.341], [-5.072, 0.036, 9.402], [-2.588, -7.152, 9.461], [-1.315, 0.838, 9.496], [-1.211, -2.774, 9.52], [-3.846, 0.882, 9.498], [-2.582, 0.028, 9.51], [-6.404, -2.764, 9.521], [-3.831, -2.663, 9.538], [-2.55, -3.512, 9.56], [-5.097, -3.57, 9.583], [-5.065, 1.152, 11.326], [-3.829, -1.372, 11.32], [-1.155, -0.048, 11.409], [-5.0, -4.781, 11.493], [-6.339, -2.441, 11.554], [-2.518, -3.726, 11.682], [-3.199, 0.486, 13.233], [-1.757, -1.814, 13.265], [-4.421, 2.92, 13.315], [-5.623, -0.678, 13.31], [-3.154, -5.522, 13.361], [-4.474, -3.112, 13.344], [-5.073, -4.908, 15.216], [-1.217, -0.084, 15.212], [-5.044, 1.127, 15.188], [-3.741, -1.284, 15.19], [-2.467, -3.692, 15.196], [-6.326, -2.481, 15.201], [-3.126, 0.536, 17.093], [-1.845, -1.909, 17.093], [-5.659, -0.688, 17.093], [-4.374, -3.081, 17.093], [-3.155, -5.496, 17.093], [-4.439, 2.941, 17.093], [-3.741, -1.284, 18.996], [-2.468, -3.692, 18.99], [-6.326, -2.482, 18.986], [-5.073, -4.908, 18.971], [-1.218, -0.084, 18.975], [-5.044, 1.127, 18.998]]}}], "run_times": ["structure search with the learned potential PET-MAD, 6 runs (123 to 248 atoms): 639 to 1,752 s each on 16 vCPUs (AMD EPYC).", "r²SCAN relaxation in our DFT code (202 atoms): 1,311 s on 16 vCPUs (Intel Xeon).", "r²SCAN single point in our DFT code (202 atoms): 700 s on 16 vCPUs (AMD EPYC)."]}